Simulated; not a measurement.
{"formula": "Cu2FeSiSe4", "space_group": "I-42m", "property": "orbital make-up of the electronic states", "method": {"name": "r²SCAN, with Löwdin's projections of the states", "program": "our DFT code", "known_error": "In our tests on 61 crystals, our DFT code and VASP agreed within 0.05 eV on a centre and 1 point on a share nine times in ten, but another choice of orbitals often changes a share by 10 to 60% of itself, and typically moves a centre by 0.1 eV, or by 0.3 for an early metal's d and 0.7 for a metal's p."}, "notes": ["Our DFT code projects the states on free atoms' orbitals, made orthogonal by Löwdin's method, and our own script averages over energy, so counts and shares are approximate.", "A shell's centre is the mean energy of the middle 80% of its filled states, over all its element's atoms, and its marks are the means around their 10% and 90% points. Its count includes its share of the bonds, so a formally empty shell has one too.", "Energies are from the valence-band top, and states are counted down to −12 eV, or −17 for Si 3p and Se 4p. A shell may have gaps between its marks, so its centre is a mean and needn't be a level. Weight in a distant band can pull a mark far out, and the centre too.", "The shares of the highest filled and the lowest empty state are means over any states that are degenerate with them. Those within 0.3 eV can differ, since a flatter band nearby can outweigh that state.", "The rest of the states lies in shells that aren't named, such as most elements' outer s, or in no orbital, as between the atoms. Most metals' empty p shells aren't projected on, so their neighbours' counts and shares take in part of that weight.", "These states are calculated without spin–orbit coupling, which would split Se 4p.", "The remaining notes are on the crystal's structure and ground state.", "r²SCAN can choose the wrong magnetic order, or give one to a crystal that really has none."], "caution": "The crystal's structure or ground state is in some doubt; see the notes after the results.", "structure": {"cell": {"a": 5.562, "c": 10.89}, "sites": [["Cu", "4d", 0, 0.5, 0.25], ["Fe", "2a", 0, 0, 0], ["Si", "2b", 0, 0, 0.5], ["Se", "8i", 0.2384, 0.2384, 0.3758]], "relaxed_in": "r²SCAN", "starting_structure": "a calculated one from the Materials Project"}, "values": {"filled_shells": {"Cu 3d": {"electrons_per_atom": 9.8, "centre_eV": -1.88, "lower_mark_eV": -3.6, "upper_mark_eV": -0.8}, "Fe 3d": {"electrons_per_atom": 6.4, "centre_eV": -2.95, "lower_mark_eV": -4.8, "upper_mark_eV": -0.4}, "Si 3p": {"electrons_per_atom": 2.3, "centre_eV": null, "lower_mark_eV": null, "upper_mark_eV": -2.1}, "Se 4p": {"electrons_per_atom": 4.7, "centre_eV": -3.84, "lower_mark_eV": -6.2, "upper_mark_eV": -0.9}}, "shares_within_0.3_eV_of_the_valence_band_top_percent": {"Fe 3d": 41, "Se 4p": 28, "Cu 3d": 24, "Si 3p": 2, "the rest": 5}, "shares_within_0.3_eV_of_the_conduction_band_bottom_percent": {"Fe 3d": 77, "Se 4p": 11, "Cu 3d": 3, "Si 3p": 1, "the rest": 7}, "shares_of_the_highest_filled_state_percent": {"Se 4p": 48, "Cu 3d": 40, "Fe 3d": 9, "the rest": 3}, "shares_of_the_lowest_empty_state_percent": {"Fe 3d": 88, "Se 4p": 2, "Si 3p": 1, "Cu 3d": 1, "the rest": 8}}, "ground_state": {"method": "r²SCAN", "program": "our DFT code", "energy_above_hull_meV_per_atom": 19, "magnetic_order": "antiferromagnetic"}, "notes_on_the_results": {"notes": ["Part of Si 3p lies far down, among the s bands, which pull its lower mark down to −14.0 eV, and can pull its centre too, which comes out at −6.64 eV, so neither is given as a value.", "The remaining notes are on the crystal's structure and ground state.", "Without a U, the gap in r²SCAN of a compound with moments on an open d shell can be several times too narrow."]}, "run_times": {"this_property": ["Our DFT code, r²SCAN single point with density of states (16 atoms, 6×6×6 k-mesh, 11×11×11 k-mesh for the density of states, spin-polarised): 3.7 min on 16 vCPUs (AMD EPYC)."]}}